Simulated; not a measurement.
{"material": "Rh(111) on Pd₂Si(0001) (Fe₂P structure)", "family": "metal films on ceramics with which they would react", "design": {"metal": "Rh(111)", "substrate": "Pd2Si(0001)"}, "interface": "Rh(111) on Pd₂Si(0001) (Fe₂P structure)", "metal_structure": "fcc", "model": "A clean film on a clean face, at 0 K. It is strained to a common cell with at least six of its atoms to a layer, and never to a smaller one or a multiple of that, even where the two lattices match, so it usually meets the face at many different sites. The work of adhesion is the work to part them, or twice the metal's surface energy if that is less. The contact angle follows from it by the Young–Dupré equation.", "method": "r²SCAN+rVV10 with PAW at 450 eV, in the DFT code. The learned potential PET-MAD searched for the face's reconstruction and the film's placing, and DFT relaxed the lowest that it found, with the ceramic's lower half held and the film's outer layers rigid. There is no dipole correction. Each material's crystal and surface energy, and an insulator's band edges, were calculated once beforehand, and aren't among this design's timed runs.", "check_against_measurements": {"summary": "This method failed its check. On 45 pairs that would react, changes in the work of adhesion were 1.3 J/m² from those of liquid drops, mostly read at second hand, where 0.45 was allowed and predicting none gives 0.94. Under half of the large changes had the right sign. The drops' works were divided by 0.78, for temperature. A real drop lies on the products of its reaction, while this film lies on the unreacted crystal. The angle was not scored, and the height and any barrier are unchecked.", "properties": {}}, "known_limit": "The work to part is the strained film's, while the metal's surface energy is the unstrained one. The contact angle, the cap on the work of adhesion and any interface energy therefore mix the two, and may be biased where the strain changes the film's area by over 5%, as it does in this cell. The size of that bias wasn't calculated.", "work_of_adhesion_J_per_m2": 3.62, "work_to_part_J_per_m2": 3.62, "work_to_part_before_sides_relax_J_per_m2": 4.06, "work_to_part_by_PET_MAD_J_per_m2": 3.02, "given_back_as_sides_relax_J_per_m2": {"film": 0.15, "ceramic": 0.3}, "contact_angle_degrees": 69, "metal_surface_energy_J_per_m2": 2.67, "ceramic_surface_energy_mean_of_both_faces_J_per_m2": 1.91, "first_layer_above_highest_ceramic_atom_angstrom": 1.56, "first_layer_to_nearest_ceramic_atom": {"Rh–Pd": {"least_angstrom": 2.51, "mean_angstrom": 2.71, "film_atoms": 16, "film_atoms_near_the_least": 12, "near_means_within_angstrom": 0.35}, "Rh–Si": {"least_angstrom": 2.26, "mean_angstrom": 2.94, "film_atoms": 16, "film_atoms_near_the_least": 9, "near_means_within_angstrom": 0.35}}, "in_the_top_angstrom_of_a_cell_of_the_bare_face": "1 Si and 3 Pd", "area_angstrom2": 108.4, "film_principal_strains": [0.0443, 0.0443], "angle_as_laid_between_film_shortest_in_plane_bond_and_face_shortest_repeat_degrees": 30.0, "k_mesh": [3, 3, 1], "crystals": ["Pd₂Si is indexed in P-62m, with a = 6.460 Å, c = 3.479 Å, as DFT relaxed it. It started from the Crystallography Open Database's entry 9017376, which PET-MAD relaxed first."], "structure_relaxed_by_PET_MAD": {"cell_angstrom": [[0.0, -11.189, 0.0], [9.69, -5.595, 0.0], [0.0, 0.0, 28.299]], "elements": ["Pd", "Pd", "Pd", "Pd", "Pd", "Pd", "Pd", "Pd", "Pd", "Si", "Si", "Si", "Si", "Si", "Si", "Pd", "Pd", "Pd", "Pd", "Pd", "Pd", "Pd", "Pd", "Pd", "Si", "Si", "Si", "Pd", "Pd", "Pd", "Pd", "Pd", "Pd", "Pd", "Pd", "Pd", "Si", "Si", "Si", "Si", "Si", "Si", "Pd", "Pd", "Pd", "Pd", "Pd", "Pd", "Pd", "Pd", "Pd", "Si", "Si", "Si", "Pd", "Pd", "Pd", "Pd", "Pd", "Pd", "Pd", "Pd", "Pd", "Si", "Si", "Si", "Si", "Si", "Si", "Pd", "Pd", "Pd", "Pd", "Pd", "Pd", "Pd", "Pd", "Pd", "Si", "Si", "Si", "Rh", "Rh", "Rh", "Rh", "Rh", "Rh", "Rh", "Rh", "Rh", "Rh", "Rh", "Rh", "Rh", "Rh", "Rh", "Rh", "Rh", "Rh", "Rh", "Rh", "Rh", "Rh", "Rh", "Rh", "Rh", "Rh", "Rh", "Rh", "Rh", "Rh", "Rh", "Rh", "Rh", "Rh", "Rh", "Rh", "Rh", "Rh", "Rh", "Rh", "Rh", "Rh", "Rh", "Rh", "Rh", "Rh", "Rh", "Rh", "Rh", "Rh", "Rh", "Rh", "Rh", "Rh", "Rh", "Rh", "Rh", "Rh", "Rh", "Rh", "Rh", "Rh", "Rh", "Rh"], "positions_angstrom": [[4.684, -11.189, 5.5], [1.454, -5.594, 5.5], [7.914, -5.594, 5.5], [0.887, -9.653, 5.502], [7.347, -9.653, 5.502], [4.117, -4.058, 5.502], [4.117, -7.134, 5.5], [0.887, -1.539, 5.5], [7.347, -12.729, 5.5], [9.69, -13.056, 5.772], [6.46, -7.461, 5.772], [3.23, -1.866, 5.772], [3.228, -9.325, 5.774], [9.688, -9.325, 5.774], [6.458, -3.73, 5.774], [2.514, -11.192, 7.216], [8.974, -11.192, 7.216], [5.744, -5.597, 7.216], [1.972, -7.772, 7.216], [8.432, -7.772, 7.216], [5.202, -13.367, 7.216], [5.201, -9.013, 7.217], [1.971, -3.418, 7.217], [8.431, -14.608, 7.217], [6.459, -11.19, 7.144], [3.229, -5.596, 7.144], [9.689, -5.596, 7.144], [4.75, -11.19, 8.963], [1.52, -5.595, 8.963], [7.981, -5.595, 8.963], [0.855, -9.709, 8.963], [7.315, -9.709, 8.963], [4.085, -4.114, 8.963], [4.085, -7.076, 8.963], [0.855, -1.481, 8.963], [7.315, -12.67, 8.963], [0.0, -7.46, 8.963], [6.46, -7.46, 8.963], [3.23, -1.865, 8.963], [3.23, -9.325, 8.963], [0.0, -3.73, 8.963], [6.46, -3.73, 8.963], [2.61, -11.093, 10.759], [8.995, -11.207, 10.755], [5.774, -5.613, 10.681], [1.932, -7.83, 10.722], [8.382, -7.867, 10.701], [5.206, -13.356, 10.755], [5.174, -9.012, 10.752], [1.939, -3.401, 10.685], [8.468, -14.479, 10.758], [6.464, -11.188, 10.764], [3.198, -5.647, 10.711], [0.043, 0.071, 10.683], [4.8, -11.179, 12.607], [1.56, -5.597, 12.446], [8.025, -5.613, 12.298], [0.859, -9.699, 12.517], [7.286, -9.76, 12.556], [4.065, -4.15, 12.384], [4.067, -7.043, 12.439], [0.821, -1.445, 12.307], [7.31, -12.624, 12.61], [0.013, -7.449, 12.771], [6.458, -7.483, 12.509], [3.222, -1.838, 12.47], [3.237, -9.312, 12.746], [9.676, -9.337, 12.508], [6.489, -3.727, 12.455], [2.442, -11.319, 14.087], [9.145, -11.12, 14.144], [5.933, -5.63, 14.056], [2.001, -7.743, 14.18], [8.454, -7.733, 14.05], [5.108, -13.546, 14.094], [5.168, -8.838, 14.138], [1.849, -3.272, 14.058], [8.345, -14.753, 14.084], [6.448, -11.224, 14.573], [3.867, -4.499, 14.764], [9.667, -5.652, 14.424], [5.62, -18.338, 16.359], [3.039, -17.142, 16.283], [0.713, -15.503, 16.363], [7.998, -19.741, 16.438], [5.656, -15.413, 16.354], [3.22, -14.007, 16.354], [0.793, -12.716, 16.176], [7.99, -16.867, 16.178], [5.643, -12.633, 16.457], [3.297, -11.287, 16.473], [0.799, -9.811, 16.154], [7.984, -13.994, 16.475], [5.632, -21.094, 16.441], [3.315, -19.786, 16.365], [0.608, -18.219, 16.365], [8.007, -22.466, 16.448], [6.441, -19.639, 18.532], [4.019, -18.292, 18.481], [1.55, -16.865, 18.482], [8.861, -21.035, 18.534], [6.401, -16.869, 18.478], [3.98, -15.507, 18.476], [1.588, -14.09, 18.478], [8.862, -18.238, 18.439], [6.409, -14.096, 18.545], [3.987, -12.698, 18.546], [1.541, -11.279, 18.443], [8.862, -15.506, 18.445], [6.42, -22.464, 18.572], [3.973, -21.08, 18.551], [1.584, -19.659, 18.47], [8.845, -23.893, 18.553], [7.228, -21.072, 20.612], [4.806, -19.674, 20.612], [2.383, -18.275, 20.612], [-0.04, -16.876, 20.612], [7.228, -18.275, 20.612], [4.806, -16.876, 20.612], [2.383, -15.478, 20.612], [-0.04, -14.079, 20.612], [7.228, -15.478, 20.612], [4.806, -14.079, 20.612], [2.383, -12.68, 20.612], [-0.04, -11.282, 20.612], [7.228, -12.68, 20.612], [4.806, -11.282, 20.612], [2.383, -9.883, 20.612], [-0.04, -8.484, 20.612], [5.613, -18.275, 22.799], [3.191, -16.876, 22.799], [0.768, -15.478, 22.799], [8.036, -19.674, 22.799], [5.613, -15.478, 22.799], [3.191, -14.079, 22.799], [0.768, -12.68, 22.799], [8.036, -16.876, 22.799], [5.613, -12.68, 22.799], [3.191, -11.282, 22.799], [0.768, -9.883, 22.799], [8.036, -14.079, 22.799], [5.613, -21.072, 22.799], [3.191, -19.674, 22.799], [0.768, -18.275, 22.799], [8.036, -22.471, 22.799]]}, "structure_relaxed_by_DFT": {"cell_angstrom": [[0.0, -11.189, 0.0], [9.69, -5.595, 0.0], [0.0, 0.0, 28.299]], "elements": ["Pd", "Pd", "Pd", "Pd", "Pd", "Pd", "Pd", "Pd", "Pd", "Si", "Si", "Si", "Si", "Si", "Si", "Pd", "Pd", "Pd", "Pd", "Pd", "Pd", "Pd", "Pd", "Pd", "Si", "Si", "Si", "Pd", "Pd", "Pd", "Pd", "Pd", "Pd", "Pd", "Pd", "Pd", "Si", "Si", "Si", "Si", "Si", "Si", "Pd", "Pd", "Pd", "Pd", "Pd", "Pd", "Pd", "Pd", "Pd", "Si", "Si", "Si", "Pd", "Pd", "Pd", "Pd", "Pd", "Pd", "Pd", "Pd", "Pd", "Si", "Si", "Si", "Si", "Si", "Si", "Pd", "Pd", "Pd", "Pd", "Pd", "Pd", "Pd", "Pd", "Pd", "Si", "Si", "Si", "Rh", "Rh", "Rh", "Rh", "Rh", "Rh", "Rh", "Rh", "Rh", "Rh", "Rh", "Rh", "Rh", "Rh", "Rh", "Rh", "Rh", "Rh", "Rh", "Rh", "Rh", "Rh", "Rh", "Rh", "Rh", "Rh", "Rh", "Rh", "Rh", "Rh", "Rh", "Rh", "Rh", "Rh", "Rh", "Rh", "Rh", "Rh", "Rh", "Rh", "Rh", "Rh", "Rh", "Rh", "Rh", "Rh", "Rh", "Rh", "Rh", "Rh", "Rh", "Rh", "Rh", "Rh", "Rh", "Rh", "Rh", "Rh", "Rh", "Rh", "Rh", "Rh", "Rh", "Rh"], "positions_angstrom": [[4.684, -11.189, 5.5], [1.454, -5.594, 5.5], [7.914, -5.594, 5.5], [0.887, -9.653, 5.502], [7.347, -9.653, 5.502], [4.117, -4.058, 5.502], [4.117, -7.134, 5.5], [0.887, -1.539, 5.5], [7.347, -12.729, 5.5], [9.69, -13.056, 5.772], [6.46, -7.461, 5.772], [3.23, -1.866, 5.772], [3.228, -9.325, 5.774], [9.688, -9.325, 5.774], [6.458, -3.73, 5.774], [2.514, -11.192, 7.216], [8.974, -11.192, 7.216], [5.744, -5.597, 7.216], [1.972, -7.772, 7.216], [8.432, -7.772, 7.216], [5.202, -13.367, 7.216], [5.201, -9.013, 7.217], [1.971, -3.418, 7.217], [8.431, -14.608, 7.217], [6.459, -11.19, 7.144], [3.229, -5.596, 7.144], [9.689, -5.596, 7.144], [4.75, -11.19, 8.963], [1.52, -5.595, 8.963], [7.981, -5.595, 8.963], [0.855, -9.709, 8.963], [7.315, -9.709, 8.963], [4.085, -4.114, 8.963], [4.085, -7.076, 8.963], [0.855, -1.481, 8.963], [7.315, -12.67, 8.963], [0.0, -7.46, 8.963], [6.46, -7.46, 8.963], [3.23, -1.865, 8.963], [3.23, -9.325, 8.963], [0.0, -3.73, 8.963], [6.46, -3.73, 8.963], [2.606, -11.111, 10.73], [8.991, -11.197, 10.739], [5.778, -5.62, 10.672], [1.95, -7.815, 10.696], [8.386, -7.863, 10.697], [5.208, -13.36, 10.728], [5.188, -9.003, 10.74], [1.933, -3.4, 10.674], [8.457, -14.488, 10.728], [6.464, -11.186, 10.746], [3.206, -5.638, 10.694], [0.033, 0.054, 10.666], [4.8, -11.183, 12.562], [1.58, -5.587, 12.431], [8.03, -5.604, 12.29], [0.86, -9.701, 12.433], [7.285, -9.767, 12.537], [4.072, -4.138, 12.34], [4.065, -7.021, 12.431], [0.824, -1.442, 12.298], [7.3, -12.626, 12.561], [0.022, -7.442, 12.622], [6.457, -7.482, 12.452], [3.219, -1.832, 12.412], [3.238, -9.298, 12.62], [9.676, -9.338, 12.458], [6.495, -3.725, 12.41], [2.458, -11.258, 14.018], [9.145, -11.153, 14.077], [5.933, -5.614, 14.001], [1.985, -7.758, 14.1], [8.442, -7.745, 13.995], [5.104, -13.543, 14.043], [5.154, -8.85, 14.077], [1.87, -3.265, 14.002], [8.398, -14.699, 14.017], [6.453, -11.214, 14.512], [3.877, -4.483, 14.714], [9.668, -5.642, 14.347], [5.611, -18.339, 16.266], [3.037, -17.138, 16.213], [0.71, -15.51, 16.266], [7.995, -19.743, 16.353], [5.668, -15.438, 16.291], [3.19, -14.008, 16.292], [0.776, -12.707, 16.108], [8.001, -16.878, 16.11], [5.642, -12.626, 16.374], [3.292, -11.303, 16.382], [0.789, -9.837, 16.111], [7.964, -13.999, 16.384], [5.627, -21.096, 16.365], [3.293, -19.783, 16.28], [0.617, -18.237, 16.282], [8.001, -22.468, 16.366], [6.432, -19.645, 18.445], [4.013, -18.292, 18.395], [1.551, -16.871, 18.396], [8.861, -21.048, 18.446], [6.412, -16.884, 18.396], [3.98, -15.505, 18.403], [1.569, -14.088, 18.396], [8.847, -18.266, 18.377], [6.396, -14.094, 18.457], [3.994, -12.708, 18.457], [1.557, -11.284, 18.377], [8.848, -15.493, 18.378], [6.42, -22.467, 18.496], [3.97, -21.087, 18.457], [1.572, -19.676, 18.393], [8.842, -23.898, 18.459], [7.224, -21.076, 20.515], [4.802, -19.677, 20.515], [2.379, -18.278, 20.515], [-0.043, -16.88, 20.515], [7.224, -18.278, 20.515], [4.802, -16.88, 20.515], [2.379, -15.481, 20.515], [-0.043, -14.082, 20.515], [7.224, -15.481, 20.515], [4.802, -14.082, 20.515], [2.379, -12.684, 20.515], [-0.043, -11.285, 20.515], [7.224, -12.684, 20.515], [4.802, -11.285, 20.515], [2.379, -9.886, 20.515], [-0.043, -8.488, 20.515], [5.609, -18.278, 22.702], [3.187, -16.88, 22.702], [0.764, -15.481, 22.702], [8.032, -19.677, 22.702], [5.609, -15.481, 22.702], [3.187, -14.082, 22.702], [0.764, -12.684, 22.702], [8.032, -16.88, 22.702], [5.609, -12.684, 22.702], [3.187, -11.285, 22.702], [0.764, -9.886, 22.702], [8.032, -14.082, 22.702], [5.609, -21.076, 22.702], [3.187, -19.677, 22.702], [0.764, -18.278, 22.702], [8.032, -22.474, 22.702]]}, "notes_on_the_results": {"warnings": ["The ceramic's top, from which the height is taken, is at its highest Si, and 0.55 Å above the bare face's. Of the atoms in its outer 1 Å, 3 of 3 Si have risen by 0.18 to 0.55 Å. The rest have kept their heights within 0.1 Å.", "By PET-MAD's energies of known phases, these two would react, by 0.08 eV an atom. This is their contact before any new phase has grown."]}, "run_times": ["search of a film's placings with PET-MAD (145 atoms): 139 s on 16 vCPUs (AMD EPYC).", "r²SCAN+rVV10 relaxation of a slab, 5 runs (64 to 145 atoms): 81 to 2,635 s each on 16 vCPUs (AMD EPYC, Intel Xeon)."]}